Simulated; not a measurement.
{"formula": "Ti4TaBi2", "space_group": "I4/mcm", "property": "relaxed structure and formation energy", "method": {"name": "r²SCAN", "program": "our DFT code", "known_error": "On compounds other than oxides and halides in our tests, it missed measured formation enthalpies by 0.06 eV per atom and volumes by 1.6% on average. Its competing phases and elements may have used any of our builds. Put on one zero, their energies agreed within 0.13 meV per atom in nine of ten, but about one magnetic run in fifty ended in another state."}, "notes": ["A learned potential took the relaxation's first steps, and DFT finished it. No distortion of lower symmetry was looked for, except any that an order of spins or orbitals brings, so the crystal may be unstable against one.", "The values with spin–orbit coupling rest on a further run, with no atom moved and the spins started along c. All the others leave it out. In our tests on six compounds, our DFT code and VASP differed by 0.01 eV per atom on average in the coupling's effect on the formation energy.", "The hull is built from a list of measured and predicted phases of these elements, in the same method. Most of those were relaxed by a learned potential and then loosely by DFT, which in a few left the potential's cell as it was.", "In our tests the cohesive energies of 22 transition metals missed by 0.4 eV per atom on average, and a compound carries its elements' errors in proportion.", "Without spin–orbit coupling, which lowers free atoms of Tl, Pb, Bi and Po, the cohesive energy is too high.", "The states at the Fermi level are averaged over about 0.1 eV.", "The formation energy is relative to ω-Ti (lower in r²SCAN than its usual form), bcc Ta and rhombohedral Bi.", "Our list of phases has no other structure of this formula, so none was compared.", "r²SCAN can give a metal moments that are too large, or that the real one lacks, and can choose the wrong order."], "caution": "Some of these results are doubtful; see the notes after them.", "structure": {"cell": {"a": 10.658, "c": 5.271}, "sites": [["Ti", "16k", 0.088, 0.2073, 0], ["Ta", "4a", 0, 0, 0.25], ["Bi", "8h", 0.1403, 0.6403, 0]], "relaxed_in": "r²SCAN", "before_relaxation": {"source": "a calculated one from the Open Quantum Materials Database", "space_group": "I4/mcm", "cell": {"a": 10.594, "c": 5.298}, "sites": [["Ti", "16k", 0.0886, 0.2066, 0], ["Ta", "4a", 0, 0, 0.25], ["Bi", "8h", 0.1372, 0.6372, 0]]}}, "values": {"formation_energy_eV_per_atom": -0.078, "energy_above_hull_meV_per_atom": 137, "cohesive_energy_eV_per_atom": 4.54, "band_gap_eV": 0.0, "states_at_fermi_level_per_eV_per_atom": 0.72, "unenhanced_sommerfeld_coefficient_mJ_per_K2_per_mol_of_atoms": 1.7, "density_g_per_cm3": 8.77, "volume_Å3_per_atom": 21.39, "magnetic_order": "ferrimagnetic", "kind_of_order_is_decided_in_this_method": false, "net_moment_μB_per_formula_unit": 0.56, "formation_energy_with_spin_orbit_eV_per_atom": -0.059, "band_gap_with_spin_orbit_eV": 0.0, "states_at_fermi_level_with_spin_orbit_per_eV_per_atom": 0.82, "dimensions_of_bonding": 3, "is_polar": false, "nearest_neighbours_Å": {"Ta–Ta": 2.64, "Ti–Ta": 2.74, "Ti–Bi": 2.93}, "neighbours": {"Ti": "2 Ta at 2.74 Å, 4 Bi (1 at 2.93, 1 at 2.98 and 2 at 3.15 Å) and 7 Ti at 3.09 to 3.39 Å", "Ta": "2 Ta at 2.64 Å and 8 Ti at 2.74 Å", "Bi": "8 Ti (2 at 2.93, 2 at 2.98 and 4 at 3.15 Å)"}, "shortest_distances_of_other_pairs_Å": {"Bi–Bi": 3.99}, "lowest_mixture_of_other_formulas": [{"formula": "Ti2Bi", "space_group": "I4/mmm", "share_of_atoms": 0.857, "formation_energy_eV_per_atom": -0.248, "structure_is_from": "the Materials Project"}, {"formula": "Ta", "space_group": "P-42_1m", "share_of_atoms": 0.143, "formation_energy_eV_per_atom": -0.01, "lies_below_the_elements_reference": true, "structure_is_from": "the Materials Project"}], "energy_above_that_mixture_meV_per_atom": 137}, "notes_on_the_results": {"notes": ["The magnetic order is undecided, since the lowest states are too close to rank with confidence.", "In its magnetic order, a distortion strains the crystal by up to 0.4% and shifts atoms by up to 0.02 Å, which is averaged out in the structure that is given."]}, "run_times": {"relaxation_and_ground_state": ["The learned potential PET-MAD, first guess at the structure, which DFT may not use (14 atoms): 9 s on 4 vCPUs (AMD EPYC).", "Our DFT code, r²SCAN single point, 3 runs (14 atoms): from 22 s (160 k-points, light settings) to 45 s (160 k-points, spin-polarised, light settings) on 4 vCPUs (Intel Xeon), summing to 92 s.", "Our DFT code, r²SCAN single point, 28 runs (spin-polarised): from 11 s (28 atoms, 80 k-points, light settings) to 1.9 min (14 atoms, 160 k-points, light settings) on 16 vCPUs, summing to 22 min.", "Our DFT code, r²SCAN relaxation, 3 runs (14 atoms, spin-polarised): from 24 s (160 k-points, 4 steps) to 84 s (320 k-points, 4 steps) on 16 vCPUs, summing to 2.4 min.", "Our DFT code, r²SCAN single point, 6 runs (14 atoms, 160 k-points, spin-polarised, light settings): 37 s to 7.8 min each on 16 vCPUs, summing to 29 min.", "Our DFT code, r²SCAN single point with band energies (14 atoms, 320 k-points, bands at 186 k-points, spin-polarised): 59 s on 16 vCPUs (AMD EPYC).", "Our DFT code, r²SCAN single point with density of states (14 atoms, 81 k-points, 648-point k-mesh for the density of states, spin-polarised): 52 s on 16 vCPUs (Intel Xeon).", "Our DFT code, r²SCAN+SOC single point with density of states (14 atoms, 81 k-points, 648-point k-mesh for the density of states): 2.1 min on 16 vCPUs (Intel Xeon).", "Together these used 16 vCPU-hours."]}}